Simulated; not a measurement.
{"formula": "MgCuBi", "space_group": "F-43m", "property": "electron–phonon coupling and superconductivity", "method": {"name": "Harmonic phonons and their coupling to the electrons by linear response in PBEsol, with spin–orbit coupling, and then the isotropic Eliashberg equations, with an assumed μ* of 0.13, the conventional value (arXiv:cond-mat/9604124), which we take at the phonons' root mean square energy", "program": "dft", "known_error": "In our tests on 11 heavy superconductors it gave 0.4 to 3.4 times the measured transition temperatures, and typically 0.8 times."}, "notes": ["The mesh of phonons stands for a supercell 13 Å wide. The electrons' smearing of 0.4 eV, with which the phonons were calculated, can hide a weak charge-density wave. For the sums over the Fermi surface, the phonons and their coupling were interpolated onto a much denser mesh.", "A transition temperature of zero means that none was found down to 0.1 K.", "It's in PBEsol since we don't run r²SCAN's linear response with spin–orbit coupling."], "caution": "Some of these results are doubtful; see the notes after them.", "values": {"electron_phonon_coupling_lambda": 0.18, "lambda_by_the_element_that_moves": {"Mg": 0.03, "Cu": 0.05, "Bi": 0.1}, "three_lowest_branches_share_of_lambda_percent": 66, "most_strongly_coupled_share_of_the_zone_that_gives_half_of_lambda_percent": 35, "superconducting_temperature_K": 0.0, "superconducting_temperature_at_other_mu_star_K": {"0.10": 0, "0.16": 0}, "superconducting_temperature_anisotropic_K": 0.0, "sommerfeld_coefficient_with_phonon_enhancement_mJ_per_K2_per_mol_of_formula_units": 1.4, "states_of_both_spins_at_fermi_level_per_eV_per_atom": 0.17, "plasma_energy_eV": 3.4, "root_mean_square_fermi_speed_1e6_m_per_s": 0.73, "coupling_weighted_logarithmic_mean_phonon_energy_meV": 10, "coupling_weighted_root_mean_square_phonon_energy_meV": 14, "lambda_times_mean_square_phonon_energy_meV2": 34, "phonon_energy_below_which_half_of_lambda_lies_meV": 9.2, "highest_phonon_energy_meV": 29}, "structure": {"cell": {"a": 6.36}, "sites": [["Mg", "4a", 0, 0, 0], ["Cu", "4c", 0.25, 0.25, 0.25], ["Bi", "4b", 0.5, 0.5, 0.5]], "relaxed_in": "r²SCAN", "starting_structure": "a calculated one from the Materials Project"}, "ground_state": {"method": "r²SCAN", "program": "dft", "energy_above_hull_meV_per_atom": 29, "magnetic_order": "none"}, "notes_on_the_results": {"notes": ["The values aren't for the structure given, but for the one to which it relaxes again in PBEsol without spin–orbit coupling, where its volume is 1.1% smaller.", "With an eighth of the points on the mesh for the Fermi surface, λ comes out 3% higher. The full mesh's density of states is within 3% of the converged one. The phonons' own mesh wasn't refined. The phonons were calculated directly at none of the wavevectors that would double the primitive cell, so an instability there could be missed."]}, "run_times": {"this_property": ["PBEsol single point (3 atoms, 5×5×5 k-mesh): 4 s on 4 vCPUs (AMD EPYC).", "PBEsol relaxation, 2 runs (3 atoms, 4 steps): 6 s (9×9×9 k-mesh) and 10 s (15×15×15 k-mesh) on 4 vCPUs (AMD EPYC).", "PBEsol+SOC DFPT electron–phonon coupling with its ground state, Boltzmann resistivity and Eliashberg equations (3 atoms, 9×9×9 k-mesh, 3×3×3 q-mesh, 22×22×22 fine k- and q-mesh): 5.2 min on 60 vCPUs (AMD EPYC).", "Together these used 5.2 vCPU-hours."]}}